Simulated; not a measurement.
{"formula": "KIn2PuCl6", "space_group": "R3", "property": "band gap", "method": {"name": "HSE06, without phonons or spin–orbit coupling", "program": "dft", "known_error": "We have no test on such magnets, and in our tests on four magnetic dioxides of actinides HSE06 missed the measured gap by 0.3 eV on average."}, "notes": ["Whether the gap is direct is judged in the zone of the magnetic cell, which is twice as large as the crystal's primitive cell and folds its bands.", "Spin–orbit coupling, which is left out, splits a partly filled f shell, and may change this gap markedly.", "The remaining notes are on the crystal's structure and ground state.", "A partly filled 5f shell has several states in r²SCAN, and a calculation can end in one that is up to 0.1 eV per atom above the lowest, with another gap and another ranking of the magnetic orders.", "r²SCAN puts the filled 5f levels of plutonium too high and the empty ones too low, so the real gap may be much wider than r²SCAN's, as it was by 1.5 to 2 eV in our tests of three dioxides.", "r²SCAN+rVV10 can choose the wrong magnetic order, or give one to a crystal that really has none."], "caution": "The crystal's structure or ground state is in some doubt; see the notes after the results.", "structure": {"cell": {"a": 7.919, "c": 17.37}, "sites": [["K", "3a", 0, 0, 0], ["In", "3a", 0, 0, 0.2373], ["In", "3a", 0, 0, 0.751], ["Pu", "3a", 0, 0, 0.519], ["Cl", "9b", 0.0115, 0.7459, 0.6226], ["Cl", "9b", 0.0736, 0.3347, 0.1128]], "relaxed_in": "r²SCAN+rVV10", "starting_structure": "a calculated one from the Alexandria database"}, "values": {"band_gap_eV": 3.47, "gap_type": "indirect, but nearly direct", "least_direct_gap_eV": 3.48, "band_gap_with_spin_orbit_eV": null}, "ground_state": {"method": "r²SCAN+rVV10", "program": "dft", "energy_above_hull_meV_per_atom": 71, "band_gap_eV": 1.14, "band_gap_with_spin_orbit_eV": 0.99, "magnetic_order": "antiferromagnetic", "kind_of_order_is_decided_in_this_method": false}, "notes_on_the_results": {"notes": ["HSE06 with spin–orbit coupling isn't set up here for magnets. The change that the coupling makes in r²SCAN+rVV10 would leave a gap of 3.32 eV, but what it does to this partly filled shell there needn't hold in HSE06.", "The remaining notes are on the crystal's structure and ground state.", "The crystal's relaxation moved far from the starting structure.", "The ground state's moments on plutonium are the spins alone, without the orbital moments that spin–orbit coupling brings. The real moments on plutonium, and their order, may be quite different, or they may vanish.", "The magnetic order is undecided, since the lowest states are too close to rank with confidence. The spins lie 7.5 Å or more apart and hardly couple, so they would be paramagnetic at all but the lowest temperatures.", "In its magnetic order, a distortion strains the crystal by up to 0.6% and shifts atoms by up to 0.07 Å, which is averaged out in the structure that is given."]}, "run_times": {"this_property": ["HSE06 single point with band energies, 2 runs (20 atoms, 12 k-points, bands at 7 k-points, spin-polarised): 15 to 18 min each on 32 vCPUs.", "PBEsol+U single point, 2 runs (20 atoms, 4 k-points, spin-polarised): 15 s to 2.4 min each on 4 vCPUs (Intel Xeon).", "PBEsol+U search for the lowest filling of the orbitals (20 atoms, 4 k-points, spin-polarised, light settings): 4.5 min on 4 vCPUs (Intel Xeon).", "Together these used 18 vCPU-hours."]}}